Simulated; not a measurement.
{"formula": "Ba3WO6", "space_group": "Fm-3m", "property": "effective masses", "method": {"name": "r²SCAN without spin–orbit coupling or phonons, as the bare bands' conductivity masses, averaged over each edge's carriers at 300 K", "program": "The DFT code and BoltzTraP2 26.3.1"}, "notes": ["The distance to the next band is the least at one k-point, among the states within 0.1 eV of the edge.", "The remaining notes are on the crystal's structure and ground state.", "A real form can lie above another if it is made at high pressure or temperature. DFT can also misrank two forms, as r²SCAN puts rutile above anatase, and hcp Co above bcc.", "In a wide-gap oxide of Ti, V, Nb, Ta, Mo or W, the gap in r²SCAN is typically 0 to 15% below the measured edge of absorption, by our tests."], "caution": "Some of these results are doubtful; see the notes after them.", "structure": {"cell": {"a": 8.853}, "sites": [["Ba", "4a", 0, 0, 0], ["Ba", "8c", 0.25, 0.25, 0.25], ["W", "4b", 0.5, 0.5, 0.5], ["O", "24e", 0.2831, 0, 0]], "relaxed_in": "r²SCAN", "starting_structure": "a calculated one from the Materials Project"}, "values": {"electron_mass_mₑ": 0.71, "electron_density_of_states_mass_mₑ": 1.7, "effective_density_of_conduction_states_at_300_K_per_cm3": 5.6e+19, "conduction_bottom_at": "X", "distance_to_the_next_conduction_band_eV": 1.12, "hole_mass_mₑ": 3.5, "hole_density_of_states_mass_mₑ": 13, "effective_density_of_valence_states_at_300_K_per_cm3": 1.2e+21, "valence_top_at": "Γ", "distance_to_the_next_valence_band_eV": 0.0}, "ground_state": {"method": "r²SCAN", "program": "dft", "energy_above_hull_meV_per_atom": 106, "magnetic_order": "none"}, "notes_on_the_results": {"notes": ["Three bands meet at the valence top.", "The remaining notes are on the crystal's structure and ground state.", "The crystal lies 106 meV per atom above another structure of this formula, one built by analogy with a form of Sr₃WO₆, in space group P1."], "on_the_method": {"known_error": "We have no test on bands as narrow as its holes', whose masses depend strongly on the functional, and whose real carriers often hop as small polarons, while in our tests the electrons' masses of 12 semiconductors were 8% off HSE06's."}}, "run_times": {"this_property": ["r²SCAN single point with band energies, 3 runs (10 atoms, 4×4×4 k-mesh): from 4 s (bands at 20 k-points) to 8 s (bands at 116 k-points) on 4 vCPUs (AMD EPYC), summing to 19 s.", "r²SCAN single point with band energies, 3 runs (10 atoms, 4×4×4 k-mesh): from 8 s (bands at 247 k-points) to 11 s (bands at 320 k-points) on 16 vCPUs, summing to 27 s.", "BoltzTraP2, band interpolation and Boltzmann transport (10 atoms, 9 bands, 430 irreducible k-points): 14 s on 4 vCPUs (AMD EPYC).", "Together these used 9.4 vCPU-minutes."]}}